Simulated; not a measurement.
{"formula": "Ag4BiSb", "space_group": "F-43m", "property": "relaxed structure and formation energy", "method": {"name": "r²SCAN", "program": "dft", "known_error": "On compounds other than oxides and halides in our tests, it missed measured formation enthalpies by 0.06 eV per atom and volumes by 1.6% on average. Its competing phases and elements may have used any of our builds. Put on one zero, their energies agreed within 0.13 meV per atom in nine of ten, but about one magnetic run in fifty ended in another state."}, "notes": ["A learned potential took the relaxation's first steps, and DFT finished it. No distortion of lower symmetry was looked for, except any that an order of spins or orbitals brings, so the crystal may be unstable against one.", "The hull is built from a list of measured and predicted phases of these elements, in the same method. Most of those were relaxed by a learned potential and then loosely by DFT, which in a few left the potential's cell as it was.", "In our tests the cohesive energies of 22 transition metals missed by 0.4 eV per atom on average, and a compound carries its elements' errors in proportion.", "Without spin–orbit coupling, which lowers free atoms of Tl, Pb, Bi and Po, the cohesive energy is too high.", "The states at the Fermi level are averaged over about 0.1 eV.", "The formation energy is relative to fcc Ag, rhombohedral Bi and rhombohedral Sb.", "Our list of phases has no other structure of this formula, so none was compared."], "values": {"formation_energy_eV_per_atom": 0.149, "energy_above_hull_meV_per_atom": null, "cohesive_energy_eV_per_atom": 2.57, "band_gap_eV": 0.0, "states_at_fermi_level_per_eV_per_atom": 0.31, "unenhanced_sommerfeld_coefficient_mJ_per_K2_per_mol_of_atoms": 0.74, "density_g_per_cm3": 9.93, "volume_Å3_per_atom": 21.25, "magnetic_order": "none", "formation_energy_with_spin_orbit_eV_per_atom": 0.158, "band_gap_with_spin_orbit_eV": 0.0, "states_at_fermi_level_with_spin_orbit_per_eV_per_atom": 0.34, "dimensions_of_bonding": 3, "is_polar": false, "nearest_neighbours_Å": {"Ag–Ag": 2.82, "Ag–Bi": 3.31, "Ag–Sb": 3.31}, "neighbours": {"Ag": "6 Ag (3 at 2.82 and 3 at 2.83 Å), 3 Bi at 3.31 Å and 3 Sb at 3.31 Å [icosahedron]", "Bi": "12 Ag at 3.31 Å and 4 Sb at 3.46 Å", "Sb": "12 Ag at 3.31 Å and 4 Bi at 3.46 Å"}, "lowest_mixture_of_other_formulas": null, "energy_above_that_mixture_meV_per_atom": null}, "structure": {"cell": {"a": 7.99}, "sites": [["Ag", "16e", 0.625, 0.625, 0.625], ["Bi", "4a", 0, 0, 0], ["Sb", "4c", 0.25, 0.25, 0.25]], "relaxed_in": "r²SCAN", "before_relaxation": {"source": "a calculated one from the Alexandria database", "space_group": "F-43m", "cell": {"a": 8.046}, "sites": [["Ag", "16e", 0.625, 0.625, 0.625], ["Bi", "4a", 0, 0, 0], ["Sb", "4c", 0.25, 0.25, 0.25]]}}, "notes_on_the_results": {"notes": ["The values with spin–orbit coupling rest on a further run, with no atom moved. All the others leave it out. The coupling's change in the states at the Fermi level is only rough, above all near a band's edge, since its tetrahedra aren't corrected for the bands' curvature.", "No lower state came from starting with parallel or opposed spins."]}, "run_times": {"relaxation_and_ground_state": ["The learned potential PET-MAD, first guess at the structure, which DFT may not use (6 atoms): 10 s on 4 vCPUs (Intel Xeon).", "r²SCAN single point, 8 runs: from 7 s (6 atoms, 7×7×7 k-mesh, light settings) to 48 s (12 atoms, 216 k-points, spin-polarised, light settings) on 4 vCPUs (Intel Xeon), summing to 2.1 min.", "r²SCAN single point (12 atoms, 256 k-points, spin-polarised, light settings): 14 s on 16 vCPUs (AMD EPYC).", "r²SCAN relaxation, 2 runs (6 atoms): 17 s (9×9×9 k-mesh, 4 steps) and 27 s (7×7×7 k-mesh, 5 steps) on 4 vCPUs (Intel Xeon).", "r²SCAN single point with band energies (6 atoms, 7×7×7 k-mesh, bands at 72 k-points): 34 s on 4 vCPUs (Intel Xeon).", "r²SCAN single point with density of states (6 atoms, 5×5×5 k-mesh, 10×10×10 k-mesh for the density of states): 15 s on 4 vCPUs (Intel Xeon).", "r²SCAN+SOC single point with density of states (6 atoms, 5×5×5 k-mesh, 10×10×10 k-mesh for the density of states): 6 s on 16 vCPUs (AMD EPYC).", "Together these used 20 vCPU-minutes."]}}